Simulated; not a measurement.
{"formula": "Ca4Nb2O9", "space_group": "P2_1/c", "property": "electronic permittivity and Born charges", "method": {"name": "HSE06 perturbation theory, with the ions held, on the structure from r²SCAN", "program": "dft", "known_error": "In our tests of HSE06 on 19 crystals without moments, the electronic permittivity was typically 2% from the measured one, and at worst 35% too low."}, "notes": ["Those differ slightly, which adds to the error of any difference between the runs, and can by itself fail a check.", "The indices and the reflectance, at normal incidence, hold well below the gap and above the vibrations, and the polarisability is by Clausius and Mossotti's relation. A single permittivity is a mean over directions, and the single index and the reflectance follow from the mean electronic permittivity. The principal indices are listed lowest first, and the birefringence is their spread.", "Tensors have x along a and y in the plane of a and b, and a Born tensor is that of the atom at its site's listed position, with a row for each direction of the field. An element's sites are numbered in the structure's order.", "The structure's stability wasn't tested in HSE06.", "The remaining notes are on the crystal's structure and ground state.", "In a wide-gap oxide of Ti, V, Nb, Ta, Mo or W, the gap in r²SCAN is typically 0 to 15% below the measured edge of absorption, by our tests."], "caution": "Some of these results are doubtful; see the notes after them.", "structure": {"cell": {"a": 9.82, "b": 5.522, "c": 17.049, "beta": 123.98}, "sites": [["Ca", "2a", 0, 0, 0], ["Ca", "2d", 0.5, 0, 0.5], ["Ca", "4e", 0.0449, 0.0204, 0.3917], ["Ca", "4e", 0.2865, 0.5022, 0.7705], ["Ca", "4e", 0.3776, 0.0165, 0.0738], ["Nb", "4e", 0.1768, 0.5103, 0.3371], ["Nb", "4e", 0.3301, 0.5082, 0.1621], ["O", "4e", 0.0474, 0.7005, 0.7502], ["O", "4e", 0.1244, 0.616, 0.4246], ["O", "4e", 0.1714, 0.1699, 0.5515], ["O", "4e", 0.1995, 0.7019, 0.6291], ["O", "4e", 0.2232, 0.0926, 0.7342], ["O", "4e", 0.2636, 0.2096, 0.4026], ["O", "4e", 0.3798, 0.6778, 0.3989], ["O", "4e", 0.4435, 0.6183, 0.1066], ["O", "4e", 0.479, 0.2133, 0.2175]], "relaxed_in": "r²SCAN", "starting_structure": "a calculated one from the Materials Project"}, "values": {"electronic_permittivity": 3.97, "refractive_index": 1.99, "principal_refractive_indices": [1.963, 2.0, 2.013], "birefringence": 0.05, "reflectance_below_the_gap": 0.11, "electronic_polarisability_Å3_per_formula_unit": 22.8, "electronic_permittivity_tensor": [[4.0, 0, 0.01], [0, 4.05, 0], [0.01, 0, 3.86]], "born_charges_e": [{"site": "Ca1", "mean": 2.87, "tensor": [[2.94, -0.16, 0.21], [0.13, 2.69, -0.48], [0.07, 0.36, 2.98]]}, {"site": "Ca2", "mean": 2.85, "tensor": [[2.61, 0.39, -0.05], [-0.41, 2.69, -0.01], [0.01, -0.04, 3.25]]}, {"site": "Ca3", "mean": 2.42, "tensor": [[2.44, -0.06, 0.19], [0.21, 2.31, 0.05], [0.01, 0.15, 2.51]]}, {"site": "Ca4", "mean": 2.36, "tensor": [[2.55, -0.14, -0.07], [-0.06, 2.71, -0.24], [-0.02, -0.06, 1.8]]}, {"site": "Ca5", "mean": 2.45, "tensor": [[2.17, 0.22, -0.06], [-0.05, 2.49, 0.07], [0.07, 0.14, 2.68]]}, {"site": "Nb1", "mean": 6.32, "tensor": [[6.43, -0.41, -0.17], [0.61, 6.62, -0.1], [-0.07, -0.06, 5.9]]}, {"site": "Nb2", "mean": 6.4, "tensor": [[6.67, 0.1, 0.07], [-0.17, 6.73, 0.57], [0, -0.26, 5.79]]}, {"site": "O1", "mean": -2.69, "tensor": [[-2.38, -0.98, -0.82], [-0.91, -3.23, -1.16], [-0.65, -1.09, -2.44]]}, {"site": "O2", "mean": -2.46, "tensor": [[-2.75, 0.58, 1.08], [0.43, -1.94, -0.29], [1.04, -0.21, -2.68]]}, {"site": "O3", "mean": -2.5, "tensor": [[-1.79, 0.34, -0.58], [0.26, -2.38, 1.06], [-0.5, 1.0, -3.33]]}, {"site": "O4", "mean": -2.44, "tensor": [[-2.25, -0.82, -0.29], [-0.76, -3.1, -0.44], [-0.33, -0.54, -1.96]]}, {"site": "O5", "mean": -2.72, "tensor": [[-3.78, -0.04, 1.4], [0.06, -1.92, -0.07], [1.3, -0.1, -2.46]]}, {"site": "O6", "mean": -2.46, "tensor": [[-1.81, 0.27, -0.21], [0.18, -3.34, 0.85], [-0.18, 0.94, -2.24]]}, {"site": "O7", "mean": -2.41, "tensor": [[-2.93, -0.82, -0.77], [-0.87, -2.21, -0.54], [-0.84, -0.55, -2.08]]}, {"site": "O8", "mean": -2.44, "tensor": [[-3.23, -0.45, 0.77], [-0.41, -2.04, 0.28], [0.81, 0.39, -2.06]]}, {"site": "O9", "mean": -2.69, "tensor": [[-2.12, 0.95, -0.63], [1.01, -3.39, 1.1], [-0.71, 1.12, -2.54]]}]}, "ground_state": {"method": "r²SCAN", "program": "dft", "energy_above_hull_meV_per_atom": 0, "magnetic_order": "none"}, "notes_on_the_results": {"notes": ["The field's k-mesh was a little too coarse. So HSE06's response is corrected by two thirds of the change that r²SCAN shows from that mesh to a converged one, since HSE06's electronic permittivity changed by about that share in our tests. Uncorrected, the mean electronic permittivity is 3.95."]}, "run_times": {"this_property": ["HSE06 single point (60 atoms, 4 k-points): 40 s on 16 vCPUs (AMD EPYC).", "HSE06 DFPT permittivity and Born charges with their ground state (60 atoms, 4 k-points): 24 min on 32 vCPUs (AMD EPYC).", "r²SCAN DFPT permittivity and Born charges with their ground state (60 atoms, 4 k-points): 5.0 min on 16 vCPUs (AMD EPYC).", "r²SCAN DFPT permittivity and Born charges with their ground state (60 atoms, 16 k-points, further k-points of its own for the field's response): 57 s on 16 vCPUs (AMD EPYC).", "Together these used 15 vCPU-hours."]}}